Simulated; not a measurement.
{"formula": "CrSnIrO6", "space_group": "P4_2nm", "property": "Mössbauer parameters", "of": {"nucleus": "119Sn"}, "method": {"name": "r²SCAN", "program": "dft", "known_error": "In our tests its isomer shifts missed 27 measured ones by 0.12 mm/s on average, and its splittings were typically a quarter off, and too large for tin(II)."}, "notes": ["The parameters are for atoms at rest. Velocities are for the γ ray of 23.87 keV. They are calculated without the U, on the structure and in the magnetic order that r²SCAN+U gave. The splitting has the sign of eQVzz, for the excited level's tabulated quadrupole moment Q of −132 mb (Stone, IAEA, INDC(NDS)-0833, 2021).", "The hyperfine field rests on the calculated magnetic order, leaves out its orbital and dipolar parts, and isn't given as a value. At Sb in Pd₂MnSb it was 15% too large (Phys. Rev. C 13, OSTI 7362589).", "The isomer shift is against CaSnO₃ or SnO₂, from the density at the nucleus by a straight line that is fitted to the measured shifts of 27 sites. How well it ranks similar crystals hasn't been tested.", "Spin–orbit coupling is left out, which can move the gradients at and beside Sn and Ir. In our tests it moved some heavy elements' by next to nothing, and Bi's in Bi₂Se₃ by over half.", "The gradients are those of the magnetic state, whose order, uneven filling of the orbitals or slight distortion can give a site a gradient or an asymmetry that the structure's symmetry forbids.", "The remaining notes are on the crystal's structure and ground state.", "The magnetic orders were compared without spin–orbit coupling, which is strong on Ir, and can change which is lowest.", "r²SCAN+U can choose the wrong magnetic order, or give one to a crystal that really has none."], "caution": "The crystal's structure or ground state is in some doubt; see the notes after the results.", "structure": {"cell": {"a": 4.579, "c": 9.359}, "sites": [["Cr", "2a", 0, 0, 0], ["Sn", "2a", 0, 0, 0.3311], ["Ir", "2a", 0, 0, 0.6648], ["O", "4c", 0.1847, 0.1847, 0.8332], ["O", "4c", 0.1966, 0.1966, 0.5036], ["O", "4c", 0.1998, 0.1998, 0.1601]], "relaxed_in": "r²SCAN+U (U = 1 eV on Cr)", "starting_structure": "a calculated one from the Alexandria database"}, "values": {"sites": {"Sn": {"isomer_shift_mm_per_s": 0.24, "quadrupole_splitting_mm_per_s": -0.63, "Vzz_1e21_V_per_m2": 7.52, "asymmetry": 0.27, "Vzz_axis": "at right angles to c", "contact_hyperfine_field_T": null}}}, "ground_state": {"method": "r²SCAN+U", "program": "dft", "energy_above_hull_meV_per_atom": 43, "magnetic_order": "ferrimagnetic"}, "notes_on_the_results": {"notes": ["At Sn the calculation gives a contact hyperfine field of +24.1 T, counted as positive along the crystal's net spin moment.", "By Löwdin's projections, Sn's valence shell holds 0.85 s and 1.45 p electrons, of which the p orbital along the axis of Vzz holds 0.46 electrons, and the two across it 0.49 each on average. These counts move charge from anions to cations, so they compare only between sites with like neighbours, and to about 0.03 electron. In our tests an imbalance of under 0.2 electron followed the gradient poorly. In a few test crystals an s electron was worth about +3.6 mm/s of shift, and a p electron −0.4.", "The remaining notes are on the crystal's structure and ground state.", "The electrons with a U may settle in several states, and this is the lowest that a search found in this cell.", "The crystal has moments on Ir, which has no U, and in our tests on such compounds so narrow a gap in r²SCAN+U was typically a seventh of HSE06's."]}, "run_times": {"this_property": ["r²SCAN single point (18 atoms, 75 k-points, spin-polarised): 36 s on 4 vCPUs (AMD EPYC).", "r²SCAN single point, 2 runs (18 atoms, 486 k-points, spin-polarised): 39 to 49 s each on 16 vCPUs (AMD EPYC).", "r²SCAN single point with electric field gradients, 2 runs (18 atoms, spin-polarised): 43 s (486 k-points) and 69 s (968 k-points) on 16 vCPUs (AMD EPYC).", "Together these used 56 vCPU-minutes."]}}